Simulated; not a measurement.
{"formula": "MgCd3O4", "space_group": "P-43m", "property": "surface energy and band edges", "of": {"face": "(1 0 0)", "termination": "half a plane of Cd, with 2 O at 1.32 Å beneath it as cut"}, "method": {"name": "r²SCAN on a slab, with HSE06 for the band edges that are marked so", "program": "dft", "known_error": "In our tests on ten faces, ionisation energies were on average 0.4 eV off in HSE06 and 0.8 in r²SCAN, and up to 1.1 and 1.7 too low (MgO), and seven faces' affinities 0.3 and 0.4 eV off on average, and up to 0.9 and 1.2; the surface energy is untested."}, "notes": ["The cut leaves half of one plane on each side, and a face that ends in a whole plane can have very different values.", "The cut breaks 16.4 Cd–O (2.20 Å) bonds per nm², for the two new faces together.", "The slab is bare and stoichiometric. A learned potential (PET-OMat) chose its cut and starting positions, from which r²SCAN relaxed it, with its middle held. A reconstruction may have been missed.", "The remaining notes are on the crystal's structure and ground state.", "The gap of an oxide of Zn, Cd, In or tetravalent Sn in r²SCAN is often half the real one."], "caution": "The crystal's structure or ground state is in some doubt; see the notes after the results.", "values": {"surface_energy_J_per_m2": 1.52, "ionisation_energy_eV": 5.35, "electron_affinity_eV": 4.49, "ionisation_energy_hse06_eV": 5.9, "electron_affinity_hse06_eV": 4.07, "gap_at_face_eV": 0.86, "tensile_surface_stress_averaged_over_directions_N_per_m": -0.8, "outer_atoms_move_out_from_slab_middle_A": {"Cd": -0.7}}, "structure": {"cell": {"a": 4.938}, "sites": [["Mg", "1a", 0, 0, 0], ["Cd", "3c", 0, 0.5, 0.5], ["O", "4e", 0.2315, 0.2315, 0.2315]], "relaxed_in": "r²SCAN", "starting_structure": "a calculated one from the Alexandria database", "slab": {"atoms": 40, "thickness_A": 24.7, "surface_cell": {"a": 4.94, "b": 4.94, "gamma": 90.0}}}, "ground_state": {"method": "r²SCAN", "program": "dft", "energy_above_hull_meV_per_atom": 110, "magnetic_order": "none"}, "notes_on_the_results": {"notes": ["The remaining notes are on the crystal's structure and ground state.", "Another structure of this formula, one built by analogy with a form of CaCd₃O₄, in space group Cmmm, lies 49 meV per atom below the crystal."]}, "run_times": {"this_property": ["The learned potential PET-OMat, first guess at the structure, which DFT may not use (8 atoms): 8 s on 4 vCPUs (Intel Xeon).", "The learned potential PET-OMat, screening and relaxations of candidate slabs, 4 runs (at most 128 atoms): from 55 s to 5.2 min (both of those: 1 face) on 16 vCPUs (AMD EPYC), summing to 13 min.", "r²SCAN single point, 13 runs: from 18 s (40 atoms, 8 k-points, cell with vacuum) to 1.9 min (72 atoms, 56 k-points, cell with vacuum) on 16 vCPUs (AMD EPYC), summing to 11 min.", "r²SCAN single point, 6 runs: from 9 s (8 atoms, 252 k-points) to 2.3 min (8 atoms, 1,848 k-points) on 4 vCPUs (AMD EPYC), summing to 4.0 min.", "r²SCAN single point, 2 runs (8 atoms): 9 s (300 k-points) and 24 s (340 k-points) on 4 vCPUs (Intel Xeon 6975P-C).", "r²SCAN single point (24 atoms, 30 k-points, cell with vacuum): 12 s on 16 vCPUs (AMD EPYC).", "r²SCAN relaxation in a fixed cell (24 atoms, 20 k-points, cell with vacuum, 4 steps): 4.1 min on 4 vCPUs (AMD EPYC 7571).", "r²SCAN relaxation in a fixed cell, 7 runs (cell with vacuum): from 13 s (24 atoms, 25 k-points, 4 steps) to 2.1 min (128 atoms, 6 k-points, 5 steps) on 16 vCPUs (AMD EPYC), summing to 5.7 min.", "r²SCAN single point with band energies, 4 runs (cell with vacuum): from 33 s (40 atoms, 36 k-points, bands at 20 k-points) to 3.8 min (128 atoms, 9 k-points, bands at 12 k-points) on 16 vCPUs (AMD EPYC), summing to 7.1 min.", "r²SCAN single point with band energies, 2 runs (8 atoms, bands at 1 k-point): 6 s (128 k-points) and 6 s (256 k-points) on 4 vCPUs (AMD EPYC).", "HSE06 single point (8 atoms, 128 k-points): 13 s on 16 vCPUs (AMD EPYC).", "HSE06 single point with band energies (8 atoms, 128 k-points, bands at 1 k-point): 17 s on 16 vCPUs (AMD EPYC).", "HSE06 single point, 4 runs (cell with vacuum): from 48 s (24 atoms, 12 k-points) to 3.7 min (80 atoms, 4 k-points) on 16 vCPUs (AMD EPYC), summing to 7.7 min.", "Together these used 13 vCPU-hours.", "These runs were for 5 cuts of its faces together."]}}